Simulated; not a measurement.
{"material": "amorphous B₆₄Al₂₂Si₁₄ oxide", "family": "silicate glasses and oxynitrides", "design": {"base": "B", "second": "Si", "second_percent": 14, "third": "Al", "third_percent": 22, "fourth": null, "fourth_percent": 0, "nitrogen": 0}, "nominal_atomic_percent": {"Al": 8.56, "B": 24.9, "O": 61.09, "Si": 5.45}, "method": "One cell of this glass, which learned potentials quenched from the melt and DFT then relaxed. One cell's values scatter about the glass's. Springs kept the hot anions from pairing. So fast a quench leaves more disorder than a real glass has, and the composition may really crystallise or unmix. VASP then calculated the cells in r²SCAN+rVV10 at one k-point, without spin. A cell counts as relaxed if no force is over 0.15 eV/Å. A learned potential proposes how the ions follow a strain or a field, and directions in which it slides are pinned. That can leave one cell's modulus a fifth too high. The moduli are Voigt's averages, an upper bound. Neighbours are counted within 1.32 times the cation's usual distance to its three nearest anions, and their means are over the cations. The mean bond length averages each kind of bond's median. The formation energy is from the elements' crystals and molecules, whose runs had their own cutoff and k-meshes, with no correction. The electrons' responses are plain r²SCAN's. The spectrum is of independent electrons on a finer mesh, with the empty bands raised by HSE06's shift. Tauc's line is fitted where α is 30,000 to 200,000 per cm, and no gap is given where it ends well below the cells' lowest transitions. The index is at 633 nm, from ε∞ in a finite field, with that spectrum's dispersion.", "check_against_measurements": {"summary": "Against measurements on dense films and bulk glasses of oxides and oxynitrides, this method's mean error, and its root-mean-square error in a change, were: density 1% low and 5% (45 cases); Young's modulus 18% low and 21% (29 cases); index 1% high and 3% (34 cases); dielectric constant κ 3% low and 37% (76 cases); Tauc gap 13% low and 23% (31 cases, and 1 with no value). Over amorphous materials of all sorts, they were 1% high and 2% for 50 bond lengths, and 1% high and 13% for 53 coordination numbers. No formation energy or thermal conductivity was compared.", "properties": {"density": {"bar": "met", "least_change_taken_as_resolved": "12%"}, "Young's modulus": {"bar": "missed, with an error in a change of 21% (23% among films), against a bar of 11% and 64% for predicting no change", "least_change_taken_as_resolved": "26%"}, "refractive index": {"bar": "missed, with an error in a change of 4.1% among films, against a bar of 3.5% and 19% for predicting no change", "least_change_taken_as_resolved": "7%"}, "dielectric constant κ": {"bar": "missed, with an error in a change of 37% (45% among films), against a bar of 15% and 90% for predicting no change", "least_change_taken_as_resolved": "57%"}, "Tauc gap": {"bar": "missed, with an error in a change of 23%, against a bar of 9% and 39% for predicting no change", "least_change_taken_as_resolved": "26%"}, "mean bond length": {"bar": "missed, with an error in a change of 2.7% among films, against a bar of 2% and 22% for predicting no change", "least_change_taken_as_resolved": "4%"}, "mean coordination number": {"bar": "missed, with an error in a change of 13% (15% among films), against a bar of 10% and 69% for predicting no change", "least_change_taken_as_resolved": "17%"}}}, "atoms_in_the_cell": {"Al": 8, "B": 26, "O": 63, "Si": 6}, "density_g_per_cm3": 2.09, "youngs_modulus_gpa": 39.303, "mean_coordination": 3.4, "mean_bond_length_angstrom": 1.51, "formation_energy_ev_per_atom": -2.714, "static_dielectric_constant": 4.1, "refractive_index": 1.494, "tauc_gap_ev": 7.469, "bulk_modulus_gpa": 26.711, "shear_modulus_gpa": 15.662, "electronic_dielectric_constant": 2.206, "hse06_gap_between_levels_at_gamma_ev": 6.482, "failures": [], "structure_from_the_learned_potential": {"cubic_cell_side_angstrom": 10.997, "positions_angstrom": {"Al": [[5.826, 2.541, 1.009], [10.179, 7.539, 5.207], [6.687, 1.434, 4.062], [6.124, 2.589, 8.939], [9.111, 5.177, 3.209], [4.025, 0.653, 2.793], [10.906, 1.826, 10.105], [2.335, 10.453, 9.509]], "B": [[7.745, 7.18, 0.419], [10.2, 10.358, 5.875], [6.799, 0.137, 7.351], [2.592, 9.173, 2.779], [0.067, 3.493, 4.52], [10.976, 4.215, 7.955], [8.894, 7.94, 9.37], [4.142, 6.383, 7.49], [1.453, 3.579, 0.703], [1.392, 5.997, 10.671], [9.431, 6.09, 7.724], [2.915, 9.627, 6.73], [8.723, 7.767, 2.704], [2.236, 3.175, 3.092], [1.86, 8.244, 4.923], [6.003, 2.513, 6.713], [5.378, 7.391, 5.505], [0.3, 1.367, 5.628], [9.186, 1.121, 2.645], [4.707, 3.161, 3.422], [8.188, 2.506, 10.718], [2.393, 4.498, 7.449], [9.721, 9.768, 2.031], [9.626, 3.275, 1.405], [4.446, 0.942, 10.841], [3.633, 6.394, 9.882]], "O": [[10.646, 8.977, 1.446], [1.038, 2.357, 0.358], [7.72, 2.803, 9.507], [9.794, 4.781, 8.083], [9.969, 10.968, 7.107], [4.099, 6.342, 0.161], [1.402, 3.206, 4.112], [3.31, 5.405, 7.032], [3.76, 10.971, 10.336], [9.688, 2.395, 2.446], [9.741, 9.175, 5.527], [5.112, 2.021, 10.241], [2.288, 6.347, 9.672], [0.182, 2.91, 8.493], [2.182, 8.422, 1.727], [8.188, 0.915, 3.527], [3.504, 2.399, 3.337], [6.704, 6.425, 10.994], [1.299, 9.449, 10.421], [5.346, 0.14, 3.952], [7.654, 10.733, 8.296], [6.562, 10.541, 6.15], [8.363, 8.097, 10.628], [9.631, 6.564, 6.512], [9.552, 2.773, 0.029], [5.448, 4.197, 0.803], [9.822, 0.54, 9.659], [4.656, 7.351, 6.657], [2.819, 8.59, 3.992], [2.169, 3.751, 1.888], [1.24, 4.658, 10.892], [8.828, 6.724, 8.786], [10.392, 4.577, 4.216], [6.089, 1.322, 7.603], [5.536, 6.307, 2.387], [2.809, 10.514, 2.639], [3.86, 10.318, 5.952], [7.461, 2.065, 0.768], [4.47, 6.507, 8.813], [8.152, 7.02, 1.724], [7.444, 4.75, 3.513], [0.639, 6.941, 0.268], [5.75, 3.553, 7.517], [5.8, 2.486, 2.9], [10.951, 0.185, 5.036], [0.81, 7.478, 4.634], [1.501, 1.02, 9.144], [8.717, 9.128, 2.719], [9.245, 6.972, 3.711], [9.811, 0.123, 1.951], [2.896, 9.873, 8.026], [1.376, 1.41, 6.497], [4.698, 1.094, 1.221], [1.056, 4.819, 7.35], [2.731, 3.213, 7.87], [2.014, 8.757, 6.195], [5.985, 6.282, 5.042], [9.549, 4.581, 1.598], [4.733, 4.39, 3.872], [5.574, 8.567, 4.83], [10.593, 2.516, 5.368], [9.531, 8.993, 8.795], [6.274, 2.378, 5.434]], "Si": [[1.55, 2.086, 7.935], [5.464, 5.794, 0.845], [6.023, 5.442, 3.677], [9.283, 10.56, 8.519], [5.264, 10.081, 5.259], [0.973, 8.505, 0.658]]}}, "structure_relaxed_by_dft": {"cubic_cell_side_angstrom": 10.995, "positions_angstrom": {"Al": [[5.825, 2.537, 1.015], [10.148, 7.523, 5.208], [6.694, 1.461, 4.059], [6.11, 2.59, 8.946], [9.114, 5.175, 3.216], [4.022, 0.655, 2.815], [10.913, 1.832, 10.105], [2.351, 10.438, 9.511]], "B": [[7.741, 7.183, 0.409], [10.187, 10.349, 5.859], [6.789, 0.146, 7.368], [2.587, 9.159, 2.787], [0.05, 3.478, 4.53], [10.986, 4.198, 7.947], [8.905, 7.942, 9.364], [4.137, 6.402, 7.469], [1.463, 3.582, 0.706], [1.39, 6.001, 10.661], [9.43, 6.071, 7.721], [2.915, 9.628, 6.725], [8.715, 7.77, 2.703], [2.23, 3.162, 3.094], [1.844, 8.231, 4.934], [5.995, 2.537, 6.715], [5.378, 7.407, 5.477], [0.3, 1.353, 5.635], [9.192, 1.134, 2.653], [4.704, 3.168, 3.428], [8.19, 2.511, 10.72], [2.411, 4.488, 7.441], [9.717, 9.775, 2.032], [9.63, 3.288, 1.406], [4.443, 0.918, 10.857], [3.632, 6.414, 9.866]], "O": [[10.636, 8.983, 1.437], [1.039, 2.36, 0.361], [7.711, 2.794, 9.505], [9.798, 4.756, 8.073], [9.947, 10.972, 7.09], [4.097, 6.344, 0.15], [1.375, 3.165, 4.096], [3.329, 5.394, 7.031], [3.774, 10.928, 10.359], [9.699, 2.41, 2.45], [9.722, 9.165, 5.517], [5.114, 1.994, 10.247], [2.286, 6.354, 9.661], [0.201, 2.894, 8.493], [2.167, 8.418, 1.728], [8.2, 0.936, 3.547], [3.502, 2.398, 3.354], [6.701, 6.425, 10.981], [1.306, 9.434, 10.409], [5.357, 0.166, 3.959], [7.651, 10.748, 8.314], [6.545, 10.528, 6.18], [8.36, 8.106, 10.615], [9.595, 6.539, 6.5], [9.559, 2.779, 0.028], [5.448, 4.19, 0.774], [9.84, 0.544, 9.648], [4.633, 7.361, 6.615], [2.809, 8.561, 3.998], [2.181, 3.747, 1.893], [1.253, 4.663, 10.896], [8.866, 6.713, 8.801], [10.382, 4.574, 4.234], [6.086, 1.336, 7.613], [5.534, 6.298, 2.373], [2.819, 10.501, 2.664], [3.844, 10.323, 5.922], [7.468, 2.078, 0.785], [4.46, 6.551, 8.792], [8.151, 7.03, 1.715], [7.446, 4.743, 3.504], [0.63, 6.944, 0.258], [5.737, 3.57, 7.529], [5.798, 2.5, 2.897], [10.957, 0.172, 5.029], [0.787, 7.469, 4.652], [1.526, 1.012, 9.157], [8.716, 9.134, 2.726], [9.232, 6.967, 3.709], [9.81, 0.134, 1.95], [2.923, 9.885, 8.021], [1.377, 1.392, 6.504], [4.683, 1.098, 1.241], [1.069, 4.804, 7.348], [2.747, 3.199, 7.868], [2.004, 8.752, 6.206], [6.004, 6.304, 5.02], [9.552, 4.595, 1.6], [4.734, 4.398, 3.881], [5.578, 8.587, 4.804], [10.586, 2.507, 5.395], [9.528, 8.998, 8.778], [6.269, 2.386, 5.438]], "Si": [[1.573, 2.066, 7.94], [5.46, 5.788, 0.829], [6.028, 5.445, 3.67], [9.281, 10.567, 8.513], [5.264, 10.094, 5.254], [0.962, 8.505, 0.654]]}}, "run_times": ["melt and quench on the learned potential PET-MAD-S 1.6 (with VASP's single points, to correct its pressure), 6 runs (98 to 103 atoms): 4,756 to 6,891 s each on 4 vCPUs (AMD EPYC, Intel Xeon).", "r²SCAN+rVV10 relaxation in VASP, 6 runs (98 to 103 atoms): 210 to 580 s each on 16 vCPUs (AMD EPYC, Intel Xeon).", "r²SCAN response to a field in VASP, 4 runs (98 to 103 atoms): 893 to 1,257 s each on 16 vCPUs (AMD EPYC).", "r²SCAN response to a field in VASP (again, by damped steps, as the Born charges had missed their sum rule), 4 runs (98 to 103 atoms): 1,496 to 2,703 s each on 16 vCPUs (AMD EPYC).", "r²SCAN+rVV10 force constants in VASP, 4 runs (98 to 103 atoms): 477 to 602 s each on 16 vCPUs (AMD EPYC, Intel Xeon).", "r²SCAN+rVV10 elastic constants in VASP, 6 runs (98 to 103 atoms): 676 to 1,210 s each on 16 vCPUs (AMD EPYC, Intel Xeon).", "HSE06 levels in VASP, 4 runs (98 to 103 atoms): 87 to 182 s each on 16 vCPUs (AMD EPYC).", "r²SCAN optical spectrum in VASP, 4 runs (98 to 103 atoms): 305 to 606 s each on 16 vCPUs (AMD EPYC, Intel Xeon)."]}